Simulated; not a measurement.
{"material": "amorphous Ba₀.₇Si₀.₃O₁.₃ on 4H-SiC", "family": "amorphous insulators on GaN and silicon carbide", "design": {"channel": "4H-SiC", "host": "Ba", "guest": "Si", "share": 0.3, "nitrogen": 0}, "what": "one cell of amorphous Ba₀.₇Si₀.₃O₁.₃", "formula": "Ba30O56Si13", "method": "Quenched from the melt with the learned potential PET-MAD, which also gave the vibrations, and relaxed with its cell in r²SCAN (our DFT code). The gap with vibrations is from one snapshot, so its difference from the gap at rest is noisy. A gap is at Γ. It passes over one filled level for every 20 anions, and up to as many empty ones that are spread over fewer than ten atoms. Our DFT code is version 0.2.0, and VASP is version 6.6.1, in our patched build r10. PET-MAD gives forces in two ways, as the gradient of its energy and by a quicker direct prediction, which needn't agree with it. This cell was quenched with the gradient, and the glasses in the method's own check against measurements with the direct forces. The optical permittivity is from r²SCAN in VASP.", "check_against_measurements": {"summary": "Barriers for holes were compared with 18 photoemission values from three groups, mostly of simple oxides on GaN. A change of insulator within one group's values was 0.63 eV off, against 1.03 eV for predicting no change, but among the metal oxides alone it was hardly better than predicting no change. Barriers for electrons failed the same check (1.6 eV off, no better than no change), and oxynitrides, the interface's own dipole and the other properties are unchecked.", "properties": {"barrier for holes": {"bar": "missed, with an error in a change of 0.63 eV, where 0.5 was allowed and predicting no change gives 1.03", "least_change_taken_as_resolved": "0.65 eV"}}, "failed": {"barrier for electrons": "an error in a change of 1.63 eV, against a bar of 0.50 and 1.60 for predicting no change"}}, "known_limit": "Against 12 measured cases on GaN and SiC, ten of this method's conduction edges were within about 0.8 eV, as often high as low. MgO's was about 3 eV too low, and that of an oxide of Al and Ti 1.5 eV too high. So a change in the barrier for electrons between insulators was no better than predicting none.", "caveats": ["By our own rule, a cell is partly crystallised if its cations' strongest Bragg peak is over half a perfect crystal's. Glassy ones have 0.15 to 0.4 of it, and some lie between.", "The hybrid's gaps of these glasses can miss those of real films by about 2 eV either way. Silica's is 9.9 eV against a measured 8.9 (Afanas'ev and Stesmans, 2000), and MgO's barriers on GaN are 2.3 eV for holes and 0.1 for electrons, against a measured 1.2 and 2.8 (Supardan and colleagues, 2019)."], "quench_ps": 13.8, "partly_crystallised": false, "density_g_cm3": 4.671, "optical_permittivity_zz": 3.014, "gap_ev": {"r2scan": 3.373, "hse06": 4.306, "dielectric_dependent_pbe0": 5.73, "dielectric_dependent_pbe0_with_vibrations": 5.489}, "cations": {"Ba": {"anions_around": 6.133, "median_bond_angstrom": 2.733}, "Si": {"anions_around": 4.0, "median_bond_angstrom": 1.638}}, "largest_force_left_ev_angstrom": 0.099, "structure_from_learned_potential": {"lattice_angstrom": [[12.398, 0.0, 0.0], [0.0, 12.398, 0.0], [0.0, 0.0, 12.398]], "sites_fractional": [["O", 0.3683, 0.2315, 0.0251], ["Ba", 0.2225, 0.0804, 0.3649], ["O", 0.0339, 0.997, 0.7205], ["O", 0.0281, 0.2791, 0.2445], ["Ba", 0.0268, 0.0962, 0.9266], ["Si", 0.0754, 0.3182, 0.359], ["O", 0.3481, 0.2854, 0.6686], ["Ba", 0.4483, 0.9257, 0.5873], ["O", 0.5415, 0.3442, 0.3643], ["O", 0.4376, 0.0906, 0.7103], ["Ba", 0.3585, 0.7002, 0.8176], ["O", 0.4361, 0.5764, 0.9695], ["Si", 0.7871, 0.9528, 0.942], ["O", 0.0304, 0.4413, 0.3891], ["O", 0.3405, 0.9171, 0.2909], ["Ba", 0.4386, 0.7274, 0.3653], ["Ba", 0.0422, 0.3971, 0.0821], ["Ba", 0.5738, 0.7619, 0.0218], ["O", 0.8292, 0.4384, 0.0998], ["Ba", 0.3803, 0.297, 0.2402], ["O", 0.1564, 0.2468, 0.9983], ["O", 0.3121, 0.5769, 0.4636], ["Si", 0.7869, 0.5138, 0.9908], ["Ba", 0.1777, 0.5744, 0.3034], ["O", 0.0781, 0.6142, 0.1098], ["O", 0.538, 0.9282, 0.3637], ["O", 0.322, 0.7491, 0.5986], ["O", 0.8851, 0.5662, 0.9288], ["O", 0.4998, 0.9475, 0.1452], ["Si", 0.3981, 0.5703, 0.0955], ["Si", 0.4568, 0.9745, 0.2689], ["O", 0.5044, 0.256, 0.8182], ["Ba", 0.4808, 0.4393, 0.5408], ["O", 0.9525, 0.4809, 0.6363], ["O", 0.9292, 0.8127, 0.6832], ["O", 0.267, 0.5361, 0.0963], ["Si", 0.7887, 0.3216, 0.0416], ["O", 0.7596, 0.8263, 0.9516], ["O", 0.7587, 0.7199, 0.5245], ["Si", 0.0278, 0.8482, 0.3105], ["Ba", 0.6688, 0.0827, 0.1481], ["Ba", 0.4673, 0.0392, 0.9133], ["Ba", 0.9421, 0.6311, 0.4847], ["O", 0.731, 0.52, 0.454], ["O", 0.3118, 0.5421, 0.6754], ["O", 0.0354, 0.2331, 0.4535], ["Ba", 0.2682, 0.3703, 0.8563], ["O", 0.0273, 0.9549, 0.3924], ["Ba", 0.2196, 0.1116, 0.7105], ["Ba", 0.8501, 0.3599, 0.4951], ["O", 0.5615, 0.6351, 0.5403], ["O", 0.6811, 0.0297, 0.9371], ["O", 0.8499, 0.9692, 0.8205], ["O", 0.145, 0.5287, 0.9215], ["O", 0.1412, 0.634, 0.5871], ["O", 0.499, 0.8421, 0.8359], ["O", 0.4601, 0.4705, 0.1534], ["Ba", 0.6488, 0.4785, 0.2528], ["Ba", 0.7046, 0.8091, 0.7063], ["O", 0.4124, 0.6822, 0.1604], ["O", 0.2224, 0.7206, 0.9815], ["O", 0.6398, 0.6788, 0.3468], ["Ba", 0.6912, 0.1254, 0.7344], ["O", 0.9075, 0.7997, 0.2911], ["O", 0.8663, 0.9921, 0.0398], ["Si", 0.9616, 0.9006, 0.7748], ["O", 0.2662, 0.0031, 0.547], ["Ba", 0.1555, 0.3977, 0.5846], ["Si", 0.6714, 0.6371, 0.4693], ["O", 0.7808, 0.0859, 0.3251], ["Si", 0.2743, 0.6267, 0.5806], ["O", 0.7526, 0.3931, 0.9302], ["O", 0.0725, 0.8927, 0.1941], ["Si", 0.2542, 0.1646, 0.0345], ["Ba", 0.5361, 0.3847, 0.9696], ["O", 0.2509, 0.0635, 0.9451], ["Ba", 0.7376, 0.8793, 0.3881], ["O", 0.6827, 0.5773, 0.0272], ["Ba", 0.2563, 0.8908, 0.1024], ["O", 0.2072, 0.3266, 0.3611], ["O", 0.0166, 0.8463, 0.8786], ["O", 0.8371, 0.2262, 0.6441], ["O", 0.5529, 0.244, 0.6104], ["O", 0.6905, 0.9772, 0.5917], ["Ba", 0.1351, 0.8516, 0.5577], ["Ba", 0.9143, 0.0695, 0.5425], ["Ba", 0.936, 0.7693, 0.0687], ["Ba", 0.6017, 0.1571, 0.4287], ["O", 0.6813, 0.2809, 0.0992], ["Ba", 0.9553, 0.0884, 0.2214], ["Si", 0.1756, 0.6075, 0.0225], ["O", 0.4547, 0.1056, 0.287], ["O", 0.231, 0.1133, 0.1524], ["O", 0.8883, 0.2445, 0.0175], ["Si", 0.459, 0.2218, 0.6993], ["Ba", 0.9227, 0.3478, 0.781], ["O", 0.1013, 0.7549, 0.3684], ["Ba", 0.0205, 0.6332, 0.7814], ["O", 0.1123, 0.2875, 0.755]]}, "structure_after_r2scan": {"lattice_angstrom": [[12.967, 0.486, 0.467], [0.486, 12.355, -0.018], [0.467, -0.018, 11.974]], "sites_fractional": [["O", 0.3245, 0.2074, 0.0452], ["Ba", 0.2269, 0.0722, 0.3412], ["O", 0.0425, 0.9859, 0.727], ["O", 0.9717, 0.2955, 0.3284], ["Ba", 0.021, 0.0418, 0.9725], ["Si", 0.0783, 0.348, 0.3573], ["O", 0.3527, 0.2889, 0.6911], ["Ba", 0.4536, 0.9217, 0.5918], ["O", 0.5094, 0.3399, 0.3638], ["O", 0.4432, 0.0907, 0.7218], ["Ba", 0.3939, 0.6904, 0.7828], ["O", 0.4562, 0.5718, 0.9486], ["Si", 0.7751, 0.946, 0.9269], ["O", 0.0447, 0.4639, 0.4237], ["O", 0.3541, 0.9203, 0.2446], ["Ba", 0.4221, 0.7403, 0.3562], ["Ba", 0.0499, 0.367, 0.0886], ["Ba", 0.5741, 0.7588, 0.0212], ["O", 0.8369, 0.4375, 0.1297], ["Ba", 0.3646, 0.309, 0.2356], ["O", 0.153, 0.2254, 0.939], ["O", 0.3253, 0.5696, 0.4425], ["Si", 0.8046, 0.52, 0.0197], ["Ba", 0.176, 0.5888, 0.301], ["O", 0.1031, 0.6453, 0.1068], ["O", 0.5174, 0.9324, 0.3649], ["O", 0.3211, 0.7464, 0.5742], ["O", 0.9, 0.5799, 0.9696], ["O", 0.5377, 0.9417, 0.1373], ["Si", 0.4031, 0.562, 0.0757], ["Si", 0.4636, 0.9757, 0.2507], ["O", 0.4963, 0.2569, 0.8395], ["Ba", 0.4785, 0.4368, 0.5503], ["O", 0.9634, 0.492, 0.6703], ["O", 0.9526, 0.8039, 0.6746], ["O", 0.2816, 0.5268, 0.0706], ["Si", 0.801, 0.327, 0.0643], ["O", 0.751, 0.8201, 0.935], ["O", 0.7575, 0.6817, 0.5254], ["Si", 0.0377, 0.8723, 0.3004], ["Ba", 0.6668, 0.0931, 0.1316], ["Ba", 0.4638, 0.0344, 0.9305], ["Ba", 0.9547, 0.66, 0.5104], ["O", 0.6689, 0.496, 0.4844], ["O", 0.3067, 0.5456, 0.6636], ["O", 0.145, 0.263, 0.4333], ["Ba", 0.3009, 0.3635, 0.892], ["O", 0.0336, 0.9812, 0.3829], ["Ba", 0.2282, 0.1048, 0.734], ["Ba", 0.8513, 0.4046, 0.5174], ["O", 0.5624, 0.6611, 0.6042], ["O", 0.6744, 0.03, 0.9122], ["O", 0.8494, 0.9627, 0.8065], ["O", 0.1383, 0.4997, 0.9354], ["O", 0.1503, 0.6423, 0.5603], ["O", 0.5056, 0.8397, 0.8367], ["O", 0.4644, 0.457, 0.1294], ["Ba", 0.6225, 0.4714, 0.2646], ["Ba", 0.6907, 0.7952, 0.7169], ["O", 0.3998, 0.6728, 0.1479], ["O", 0.2295, 0.6895, 0.9303], ["O", 0.6111, 0.6744, 0.3789], ["Ba", 0.7047, 0.1135, 0.704], ["O", 0.9376, 0.801, 0.3267], ["O", 0.8354, 0.9798, 0.0352], ["Si", 0.9646, 0.8943, 0.7701], ["O", 0.2638, 0.0073, 0.542], ["Ba", 0.1663, 0.4027, 0.5951], ["Si", 0.6491, 0.6288, 0.4999], ["O", 0.7436, 0.0727, 0.3149], ["Si", 0.2766, 0.6262, 0.5614], ["O", 0.7881, 0.4028, 0.9464], ["O", 0.0392, 0.9142, 0.1691], ["Si", 0.2182, 0.149, 0.0288], ["Ba", 0.5832, 0.4017, 0.944], ["O", 0.2443, 0.0277, 0.9698], ["Ba", 0.7237, 0.8734, 0.3937], ["O", 0.6926, 0.5783, 0.0502], ["Ba", 0.2353, 0.8416, 0.0988], ["O", 0.1553, 0.3812, 0.2498], ["O", 0.0026, 0.8392, 0.8848], ["O", 0.8499, 0.2431, 0.6442], ["O", 0.5537, 0.2434, 0.6215], ["O", 0.6573, 0.9535, 0.5844], ["Ba", 0.1442, 0.8616, 0.5478], ["Ba", 0.0063, 0.1343, 0.5587], ["Ba", 0.9205, 0.7688, 0.0816], ["Ba", 0.5734, 0.1493, 0.423], ["O", 0.6871, 0.3009, 0.1093], ["Ba", 0.9254, 0.1118, 0.2501], ["Si", 0.1836, 0.5952, 0.0073], ["O", 0.4453, 0.1083, 0.2627], ["O", 0.1379, 0.14, 0.1392], ["O", 0.8916, 0.2331, 0.0485], ["Si", 0.4613, 0.2202, 0.716], ["Ba", 0.946, 0.3316, 0.7958], ["O", 0.1472, 0.8023, 0.3213], ["Ba", 0.0381, 0.6319, 0.7972], ["O", 0.094, 0.2432, 0.6869]]}, "run_times": ["r²SCAN and HSE06 on the channel's crystal in our DFT code (8 atoms): 8 s on 16 vCPUs (Intel Xeon).", "melt and quench of the insulator on the channel with PET-MAD, 10 runs (272 atoms): 1,048 to 2,804 s each on 16 vCPUs (AMD EPYC, Intel Xeon).", "r²SCAN relaxation of the stack in our DFT code, 10 runs (368 atoms): 197 to 683 s each on 16 vCPUs (AMD EPYC, Intel Xeon).", "melt, quench and vibrations of the glass with PET-MAD, on its energy's gradient, 6 runs (99 atoms): 2,307 to 2,384 s each on 4 vCPUs (AMD EPYC).", "r²SCAN relaxation of the glass in our DFT code, 6 runs (99 atoms): 312 to 869 s each on 16 vCPUs (AMD EPYC, Intel Xeon).", "levels of the glass in our DFT code, once with HSE06 and twice with dielectric-dependent PBE0, 6 runs (99 atoms): 325 to 898 s each on 16 vCPUs (AMD EPYC, Intel Xeon)."]}